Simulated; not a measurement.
{"formula": "KLiYF5", "space_group": "P2_1/c", "property": "effective masses", "method": {"name": "r²SCAN without spin–orbit coupling or phonons, as the bare bands' conductivity masses, averaged over each edge's carriers at 300 K", "program": "The DFT code and BoltzTraP2 26.3.1", "known_error": "We have no test on bands as narrow as its holes', whose masses depend strongly on the functional, and whose real carriers often hop as small polarons, while in our tests the electrons' masses of 12 semiconductors were 8% off HSE06's."}, "notes": ["A carrier's mass is the harmonic mean over directions.", "The distance to the next band is the least at one k-point, among the states within 0.1 eV of the edge.", "Values are capped at 50 mₑ. A heavier mass is only rough, and the interpolation's noise can make it far too light.", "Coordinates of k are in the reciprocal axes of the conventional cell.", "The remaining notes are on the crystal's structure and ground state.", "The gap of a halide in r²SCAN is typically 25 to 35% too narrow, by our tests."], "values": {"electron_mass_mₑ": 0.68, "electron_masses_by_direction_mₑ": {"along b": 0.65, "at 4° from [101]": 0.67, "at 3° from [10−1]": 0.72}, "electron_density_of_states_mass_mₑ": 0.67, "effective_density_of_conduction_states_at_300_K_per_cm3": 1.4e+19, "conduction_bottom_at": "Γ", "distance_to_the_next_conduction_band_eV": 0.02, "hole_mass_mₑ": 6.0, "hole_masses_by_direction_mₑ": {"along [10−1]": 2.1, "along [101]": 40, "along b": "over 50"}, "hole_density_of_states_mass_mₑ": 19, "effective_density_of_valence_states_at_300_K_per_cm3": 2.1e+21, "valence_top_at": "near k = (0.15, 0.11, 0.17)", "distance_to_the_next_valence_band_eV": 0.0}, "structure": {"cell": {"a": 6.381, "b": 23.691, "c": 6.307, "beta": 113.35}, "sites": [["K", "4e", 0.1573, 0.2009, 0.4595], ["K", "4e", 0.2567, 0.0495, 0.5444], ["Li", "4e", 0.2198, 0.5021, 0.5546], ["Li", "4e", 0.352, 0.7496, 0.9633], ["Y", "4e", 0.1065, 0.6259, 0.6827], ["Y", "4e", 0.4715, 0.626, 0.3178], ["F", "4e", 0.0177, 0.5316, 0.6903], ["F", "4e", 0.0855, 0.7137, 0.7861], ["F", "4e", 0.1223, 0.6113, 0.0486], ["F", "4e", 0.1625, 0.1226, 0.1731], ["F", "4e", 0.2565, 0.6776, 0.4678], ["F", "4e", 0.2586, 0.1327, 0.8269], ["F", "4e", 0.3236, 0.5726, 0.5375], ["F", "4e", 0.46, 0.6379, 0.9524], ["F", "4e", 0.4651, 0.0371, 0.2482], ["F", "4e", 0.4876, 0.2222, 0.2279]], "relaxed_in": "r²SCAN", "starting_structure": "a calculated one from the Materials Project"}, "ground_state": {"method": "r²SCAN", "program": "dft", "energy_above_hull_meV_per_atom": 0, "magnetic_order": "none"}, "notes_on_the_results": {"notes": ["The valence band comes within 0.02 eV of its top at Γ too.", "Holes, whose edge lies at a point near k = (0.15, 0.11, 0.17): 2.11 mₑ along [10−1], 40.2 along [101] and 1200 along b, with a harmonic mean of 6.01. Their band comes within 0.02 eV of that edge at Γ, where the gap counts as direct. Their density-of-states mass, with all bands and valleys, is 19.1 mₑ. Two bands meet at the edge, to within 5 meV."]}, "run_times": {"this_property": ["r²SCAN single point with band energies, 7 runs (64 atoms, 15 k-points): from 22 s (bands at 1 k-point) to 11 min (bands at 320 k-points) on 16 vCPUs, summing to 23 min.", "BoltzTraP2, band interpolation and Boltzmann transport (64 atoms, 35 bands, 439 irreducible k-points): 33 s on 4 vCPUs (AMD EPYC).", "Together these used 6.2 vCPU-hours."]}}